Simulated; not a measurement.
{"formula": "FeCo15Ni4", "space_group": "P4/mmm", "property": "magnetocrystalline anisotropy and orbital moments", "method": {"name": "r²SCAN with spin–orbit coupling, in the projected form, by second variation, summed by tetrahedra, without the spins' canting", "program": "dft", "known_error": "On 20 ferromagnetic metals in our tests, given their measured structures and orders, it had the measured easy direction for 16 and the anisotropy constant within a factor of two for 10, but another order can reverse its sign. r²SCAN has no unique form for spins that can tilt. On 60 random magnets with small cells, in the DFT code but with smearing, older PAW data and coarser k-meshes, the spin–orbit part in its multicollinear form, which we trust less, differed from the projected form's by a median of 21%, and had the other sign for 6."}, "notes": ["The anisotropy is for 0 K, and includes the dipolar energy. We haven't tested the orbital moments against measurements.", "An element's sites are numbered as they come in the structure.", "The remaining notes are on the crystal's structure and ground state.", "r²SCAN puts the magnetic metals Cr, Fe and Co too low in energy beside many of their compounds, so one that has been made can seem unstable, most of all where that element is among its competing phases.", "r²SCAN can give a metal moments that are too large, or that the real one lacks, and can choose the wrong order."], "structure": {"cell": {"a": 3.501, "c": 17.591}, "sites": [["Fe", "1a", 0, 0, 0], ["Co", "1c", 0.5, 0.5, 0], ["Co", "2e", 0, 0.5, 0.5], ["Co", "2h", 0.5, 0.5, 0.2019], ["Co", "2h", 0.5, 0.5, 0.4003], ["Co", "4i", 0, 0.5, 0.1033], ["Co", "4i", 0, 0.5, 0.3013], ["Ni", "2g", 0, 0, 0.201], ["Ni", "2g", 0, 0, 0.4009]], "relaxed_in": "r²SCAN", "starting_structure": "a calculated one from the Alexandria database"}, "values": {"anisotropy_constant_MJ_per_m3": -0.1, "anisotropy_energy_meV_per_magnetic_atom": -0.0069, "easy_plane_at_right_angles_to": "c", "direction_is_clear_of_the_k_point_error": true, "field_that_turns_it_out_of_the_plane_T": 0.14, "spin_magnetisation_T": 1.81, "orbital_moments_μB": {"spins along c": {"Fe": 0.053, "Co1": 0.08, "Co2": 0.077, "Co3": 0.078, "Co4": 0.075, "Co5": 0.079, "Co6": 0.077, "Ni1": 0.042, "Ni2": 0.036}, "spins along a": {"Fe": 0.057, "Co1": 0.085, "Co2": 0.077, "Co3": 0.076, "Co4": 0.076, "Co5": 0.079, "Co6": 0.075, "Ni1": 0.038, "Ni2": 0.037}}}, "ground_state": {"method": "r²SCAN", "program": "dft", "energy_above_hull_meV_per_atom": 37, "magnetic_order": "ferromagnetic"}, "notes_on_the_results": {"notes": ["Spin–orbit coupling is added to the collinear state by second variation. In r²SCAN the spin moments within atomic spheres are Fe 2.91, Co1 1.95, Co2 2.00, Co3 1.98, Co4 2.00, Co5 1.96, Co6 1.99, Ni1 0.74, Ni2 0.70 μB. The magnetic atoms are taken to be those of Fe, Co1, Co2, Co3, Co4, Co5, Co6, Ni1 and Ni2.", "The spins lie in the plane at right angles to c. Along c they cost 0.0069 meV per magnetic atom more, so K = −0.102 MJ/m³, to within about 0.029 from the k-points and how they are summed.", "In meV per magnetic atom, the energy along a less that along c is made of −0.0052 from spin–orbit coupling in second variation with smearing, −0.0006 from removing the smearing and −0.0011 from the dipolar fields between the atoms (without a sample's shape). Half the change in each element's spin–orbit energy is Fe −0.0060, Co −0.0047, Ni +0.0059. That splits what two elements cause together equally between them, and would add up to the first part if second order were exact.", "Orbital moments are means over a site's atoms, projected on orthogonalised (Löwdin) atomic orbitals, in second variation, and positive where parallel to the atom's spin.", "As a magnet it has no easy axis, and so no magnetic hardness.", "The dipolar part is summed over the spin density of the run without spin–orbit coupling. It leaves out each atom's field on itself, taking an atom to be all the points that lie nearest to it.", "In its projected form, r²SCAN sees the spin density only along the direction that is being tested, so a tilt of the spins away from that direction has no exchange field. Symmetry lets the spins cant when they lie along some of these directions. The projected form leaves out the energy of that canting, which can exceed the whole anisotropy, and reverse its sign.", "The finest k-mesh has 2,904 points. The directions' energies are summed on it by tetrahedra, which have no smearing but converge more slowly with the k-mesh. The density, the spin and orbital moments and the elements' shares have a Gaussian smearing of 0.1 eV. The PAW data and the cutoff, of 561 eV, are the defaults of the DFT code."]}, "run_times": {"this_property": ["r²SCAN single point (20 atoms, 363 k-points, spin-polarised): 1.9 min on 8 vCPUs (Intel Xeon).", "NumPy and SciPy, dipolar sum over the spin density: 18 s on 8 vCPUs (Intel Xeon).", "r²SCAN single point with force-theorem magnetic anisotropy, continued from the converged state (20 atoms, 363 k-points, 2,904-point k-mesh for the non-self-consistent bands, spin-polarised): 26 min on 8 vCPUs (Intel Xeon).", "Together these used 3.7 vCPU-hours."]}}